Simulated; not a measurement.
{"formula": "LaMg2Ge", "space_group": "P4/mmm", "property": "electric field gradients and quadrupole couplings", "method": {"name": "r²SCAN", "program": "dft", "known_error": "In our tests on 74 crystals, 83 quadrupole couplings of various elements lay typically 10% from the measured ones, and within 25% four times in five, though small ones can be far off."}, "notes": ["The gradients are for atoms at rest. Vzz is the tensor's principal value of largest size. A coupling is the size of eQVzz/h, for the isotope's tabulated quadrupole moment Q (Stone, IAEA, INDC(NDS)-0833, 2021)."], "caution": "Some of these results are doubtful; see the notes after them.", "values": {"sites": {"La": {"Vzz_1e21_V_per_m2": 9.86, "asymmetry": 0.0, "Vzz_axis": "along c", "isotope": "139La", "quadrupole_coupling_size_MHz": 49.1, "highest_NQR_line_MHz": 10.5}, "Mg": {"Vzz_1e21_V_per_m2": -1.05, "asymmetry": 0.27, "isotope": "25Mg", "quadrupole_coupling_size_MHz": 5.06, "highest_NQR_line_MHz": 1.5}, "Ge": {"Vzz_1e21_V_per_m2": 15.3, "asymmetry": 0.0, "isotope": "73Ge", "quadrupole_coupling_size_MHz": 72.3, "highest_NQR_line_MHz": 12.1}}}, "structure": {"cell": {"a": 4.481, "c": 4.943}, "sites": [["La", "1a", 0, 0, 0], ["Mg", "2e", 0, 0.5, 0.5], ["Ge", "1c", 0.5, 0.5, 0]], "relaxed_in": "r²SCAN", "starting_structure": "a guess, made by putting other elements into a known structure and scaling its cell"}, "ground_state": {"method": "r²SCAN", "program": "dft", "energy_above_hull_meV_per_atom": 184, "magnetic_order": "none"}, "notes_on_the_results": {"notes": ["At Mg and Ge, a coarser mesh of k-points may change the gradient by up to a quarter, or by 0.04 × 10²¹ V/m² where it is small."]}, "run_times": {"this_property": ["r²SCAN single point with electric field gradients (4 atoms, 10,140 k-points): 15 s on 16 vCPUs (AMD EPYC).", "r²SCAN single point with electric field gradients (4 atoms, 3,888 k-points): 13 s on 4 vCPUs (AMD EPYC).", "Together these used 4.9 vCPU-minutes."]}}